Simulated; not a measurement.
{"formula": "NaPO3NH3", "space_group": "P6_3", "property": "point defect", "of": {"defect": "O on N's site"}, "method": {"name": "HSE06 supercell at one k-point, with the atoms held where r²SCAN left them after a search in PBEsol, and corrected for its size", "program": "VASP 6.6.1, with our DFT code for the band gap and the permittivities, and pydefect 0.10.1 for the correction"}, "notes": ["Charges from +1 to −1 were calculated, in a supercell of 108 atoms whose images lie 9.9 Å apart. There, at one mean-value k-point, away from Γ, VASP relaxed eleven defect structures with PBEsol, and then, with r²SCAN, the best at each charge that the defect held. A relaxation stops, often at its first step in the second functional, once it is predicted to gain under 4 meV more in the first or 8 meV in the second, and that gain is counted. One that runs out of steps may have up to 50 meV left. The size correction (after Kumagai and Oba) uses a static permittivity of 4.4 to 5.6 by axis.", "The remaining notes are on the crystal's structure and ground state.", "The gap in r²SCAN is typically 20 to 30% too narrow, by our tests."], "caution": "Some of these results are doubtful; see the notes after them.", "structure": {"cell": {"a": 5.743, "c": 5.995}, "sites": [["Na", "2a", 0, 0, 0], ["P", "2b", "1/3", "2/3", 0.1901], ["O", "6c", 0.1495, 0.3739, 0.2485], ["N", "2b", "1/3", "2/3", 0.8923], ["H", "6c", 0.1549, 0.6473, 0.8314]], "relaxed_in": "r²SCAN", "starting_structure": "a calculated one from the Materials Project"}, "values": {"stable_charges": null, "transition_levels": null}, "ground_state": {"method": "r²SCAN", "program": "our DFT code", "energy_above_hull_meV_per_atom": 0, "magnetic_order": "none"}, "notes_on_the_results": {"notes": ["VASP then ran HSE06 on three of the defect's structures and on the perfect cell, with the atoms held. Those are the states that were stable in r²SCAN or might become so, and the hybrid hasn't tested any other charge. The valence-band top is the perfect cell's highest level, moved by r²SCAN's step from its k-point to the true top, and the gap of 7.1 eV is HSE06's by our DFT code.", "Its levels in HSE06 aren't settled, since not every run finished soundly.", "Counting from the valence-band top, the study from r²SCAN's energies, in the same gap, has (+1/−1) at 3.80 eV.", "These further numbers aren't settled. By HSE06's own states, at +1 and −1, (+1/−1) lies 3.12 eV below the conduction-band bottom."], "on_the_method": {"known_error": "This sort of defect wasn't checked systematically, but donors' levels deeper than 0.1 eV were 0.3 eV from measured ones on average, and anion vacancies' 0.5 eV."}}, "run_times": {"this_property": ["Our DFT code, r²SCAN single point (18 atoms, 4×4×4 k-mesh): 7 s on 4 vCPUs (AMD EPYC).", "Our DFT code, HSE06 single point (18 atoms, 4×4×4 k-mesh): 22 s on 16 vCPUs (AMD EPYC).", "Our DFT code, r²SCAN single point with band energies (18 atoms, 5×5×5 k-mesh, bands at 4 k-points): 12 s on 4 vCPUs (AMD EPYC).", "Our DFT code, r²SCAN DFPT Γ-point phonons, permittivity and Born charges with their ground state (18 atoms, 4×4×4 k-mesh, further k-points of its own for the field's response): 21 s on 16 vCPUs (AMD EPYC).", "pydefect, finite-size charge corrections, 12 runs: 2 to 4 s each on 4 vCPUs, summing to 37 s.", "Its runs, timed or not, include those on the perfect crystal, and the semilocal search for the defect's structures."]}}